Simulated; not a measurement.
{"formula": "Ca2PdO4", "space_group": "Pbam", "property": "point defect", "of": {"defect": "Cl on O's site", "site": ["O", "4g", 0.213, 0.0488, 0]}, "method": {"name": "HSE06 supercell at one k-point, with the atoms held where r²SCAN left them after a search in PBEsol, and corrected for its size", "program": "VASP 6.6.1, with our DFT code for the band gap and the permittivities, and pydefect 0.10.1 for the correction"}, "notes": ["Charges from +1 to −1 were calculated, in a supercell of 84 atoms whose images lie 11.0 Å apart. There, at one mean-value k-point, away from Γ, VASP relaxed eleven defect structures with PBEsol, and then, with r²SCAN, the best at each charge that the defect held. A relaxation stops, often at its first step in the second functional, once it is predicted to gain under 4 meV more in the first or 8 meV in the second, and that gain is counted. One that runs out of steps may have up to 50 meV left. The size correction (after Kumagai and Oba) uses a static permittivity of 11.3 to 13.7 by axis. Of two sites it is on the one that is lowest at a charge of +1, by 0.76 eV in PBEsol. Its other charges were started only there, and on another site its levels may differ.", "Only the nearest neighbours are listed, so longer bonds may be left out.", "In such a compound of Pd, HSE06's gap may be too wide as well as too narrow, and the levels' depths err with it."], "caution": "The crystal's structure or ground state is in some doubt; see the notes after the results.", "values": {"host_band_gap_eV": 2.44, "stable_charges": [1, 0], "transition_levels": [{"charges": "+1/0", "above_valence_band_eV": 1.33, "below_conduction_band_eV": 1.11}]}, "structure": {"cell": {"a": 5.756, "b": 9.422, "c": 3.204}, "sites": [["Ca", "4g", 0.0825, 0.3151, 0], ["Pd", "2b", 0, 0, 0.5], ["O", "4g", 0.213, 0.0488, 0], ["O", "4h", 0.1334, 0.8029, 0.5]], "relaxed_in": "r²SCAN", "starting_structure": "a calculated one from the Open Quantum Materials Database"}, "ground_state": {"method": "r²SCAN", "program": "our DFT code", "energy_above_hull_meV_per_atom": 0, "magnetic_order": "none"}, "notes_on_the_results": {"notes": ["VASP then ran HSE06 on three of the defect's structures and on the perfect cell, with the atoms held. Those are the states that were stable in r²SCAN or might become so, and the hybrid hasn't tested any other charge. The valence-band top is the perfect cell's highest level, moved by r²SCAN's step from its k-point to the true top, and the gap of 2.4 eV is HSE06's by our DFT code.", "As the Fermi level rises through the gap, the defect's charge goes from +1 to 0. (+1/0) lies 1.33 eV above the valence-band top and 1.11 eV below the conduction-band bottom. No negative state was found to be stable in the gap.", "Counting from the valence-band top, the study from r²SCAN's energies, in the same gap, has (+1/0) at 1.48 eV; (0/−1) at 2.41 eV.", "At a charge of +1, it has 2 Pd at 2.33 Å, 3 Ca at 2.62 to 2.80 Å and 1 O at 2.83 Å, where O had 2 Pd at 2.07 Å, 3 Ca at 2.48 to 2.62 Å and 1 O at 2.62 Å. At a charge of 0, with one unpaired electron and 58% of the atoms' spin on one Pd, it has 2 Pd at 2.30 to 2.47 Å and 3 Ca at 2.60 to 2.81 Å, where O had 2 Pd at 2.07 Å and 3 Ca at 2.48 to 2.62 Å, and lies 0.3 Å off the site.", "The remaining notes are on the crystal's structure and ground state.", "In our tests on compounds of Rh, Ir, Pd, Pt or Au with oxygen or a halogen, so narrow a gap in r²SCAN was typically 45 to 65% narrower than HSE06's, which may itself be too wide."], "on_the_method": {"known_error": "Twenty donors' levels were 0.13 eV from measured ones on average, but the eight deeper than 0.1 eV were 0.3 off and the worst 1.2."}}, "run_times": {"this_property": ["Our DFT code, r²SCAN single point (14 atoms, 60 k-points): 8 s on 4 vCPUs (AMD EPYC).", "Our DFT code, HSE06 single point with band energies (14 atoms, 135 k-points, bands at 3 k-points): 88 s on 16 vCPUs (AMD EPYC).", "Our DFT code, r²SCAN single point with band energies (14 atoms, 135 k-points, bands at 4 k-points): 10 s on 4 vCPUs (AMD EPYC).", "Our DFT code, r²SCAN DFPT Γ-point phonons, permittivity and Born charges with their ground state (14 atoms, 120 k-points, further k-points of its own for the field's response): 54 s on 16 vCPUs (AMD EPYC).", "pydefect, finite-size charge corrections, 13 runs: 2 s each on 4 vCPUs, summing to 26 s.", "Its runs, timed or not, include those on the perfect crystal, and the semilocal search for the defect's structures."]}}